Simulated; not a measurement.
{"formula": "Tl2CaNiF6", "space_group": "Fm-3m", "property": "magnetic ground state among collinear orders", "method": {"name": "r²SCAN+U (U = 2.4 eV on Ni)", "program": "dft", "known_error": "On oxides and halides with a U in our tests, it told rightly whether a magnet has a net moment or is an antiferromagnet in 158 of 184, missed measured ordered moments by 0.3 μB on average, and gave an order to 10 of 11 that really have none. Its competing phases and elements may have used any of our builds. Put on one zero, their energies agreed within 0.13 meV per atom in nine of ten, but about one magnetic run in fifty ended in another state."}, "notes": ["The moments are spins alone, and a site's is that within a sphere whose radius is about 0.4 of its atom's shortest bond.", "The values with spin–orbit coupling rest on a further run, with no atom moved and the spins started along c. All the others leave it out.", "In our tests on five chlorides and bromides, the gap in r²SCAN with a U was up to 1.5 eV too narrow. We have tested no fluoride, whose gap may be several eV too narrow.", "With spin–orbit coupling a gap in r²SCAN+U is usually too narrow, so it needn't be nearer the real one than the gap without."], "caution": "Some of these results are doubtful; see the notes after them.", "values": {"magnetic_order": "antiferromagnetic", "kind_of_order_is_decided_in_this_method": false, "net_moment_μB_per_formula_unit": 0.0, "site_moments_μB": {"Ni": [1.76, -1.76]}, "with_spin_orbit": {"sizes_of_spin_moments_μB": {"Ni": 1.76}}, "without_it_on_the_same_k_points": {"sizes_of_spin_moments_μB": {"Ni": 1.76}}, "list_of_orders": [{"order": "the ground state's order (spins opposed in half of the Ni–Ni pairs at 6.02 Å)", "energy_meV_per_magnetic_atom": -0.3}, {"order": "parallel spins", "energy_meV_per_magnetic_atom": 0}, {"order": "spins opposed in 2/3 of the Ni–Ni pairs at 6.02 Å", "energy_meV_per_magnetic_atom": 0.0}, {"order": "no moments", "energy_meV_per_magnetic_atom": 3146}]}, "structure": {"cell": {"a": 8.509}, "sites": [["Tl", "8c", 0.25, 0.25, 0.25], ["Ca", "4a", 0, 0, 0], ["Ni", "4b", 0.5, 0.5, 0.5], ["F", "24e", 0.2629, 0, 0]], "relaxed_in": "r²SCAN+U (U = 2.4 eV on Ni)", "starting_structure": "a calculated one from the Alexandria database"}, "ground_state": {"method": "r²SCAN+U", "program": "dft", "energy_above_hull_meV_per_atom": 13}, "notes_on_the_results": {"notes": ["By their coarse meshes of k-points, the list's energies can be several meV off.", "The lowest orders that were compared lie within 1 meV per magnetic atom of each other, so in this method the crystal would order only below about 10 K, if at all, unless other pairs of spins couple more strongly.", "The magnetic order is undecided, since the lowest states are too close to rank with confidence. One of them has a net moment of 2.0 μB per formula unit, and the values are for another. Spins are opposed in half of the Ni–Ni pairs at 6.02 Å and in all at 8.51 Å. The spins form alternating (111) layers, 4.9 Å apart. With its spins parallel, the net moment is 2.00 μB per formula unit, which counts the spin outside the spheres too.", "This is the lowest state found from four collinear starts. The list's distances and energies, per Ni, are from rougher runs with fewer k-points, on the structure relaxed from parallel spins. With the full k-points, and relaxed only where that promised a gain, this state lies 0.3 meV per Ni below parallel spins. Relaxing this order promised next to no gain, so its structure is the one to which the parallel start relaxed. The gap depends on the order: in r²SCAN+U and on the same k-points, another state, with a net moment of 2.0 μB per formula unit, has a gap that is 0.12 eV narrower. In the list, the state at +3146 is a metal."]}}